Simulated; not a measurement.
{"formula": "HgIn2Te4", "space_group": "I-4", "property": "lattice thermal conductivity", "of": {"temperature_K": 300}, "method": {"name": "the phonons' Boltzmann equation with three-phonon, four-phonon and isotope scattering, and wave-like tunnelling between branches, on forces from r²SCAN+rVV10", "program": "The DFT code, phono3py 4.13 and FourPhonon 1.3, with our own scripts for the force constants", "known_error": "In our test of r²SCAN near 300 K on 44 crystals that are bonded in three dimensions, it lay typically 13% above single crystals' measured values and 50% above polycrystals', and one in ten was off by a factor of 2."}, "notes": ["The conductivity is a mean over directions, for the perfect lattice as it is at 0 K, whether or not that survives to this temperature.", "The force constants were fitted to the forces in 206 randomly displaced supercells, with Born charges found by perturbation theory with r²SCAN.", "The strongest bonds set the cubic forces' share, which says little of a loosely held atom.", "The carriers' medians are weighted by the heat that each mode carries, and that of the free path needn't be the product of the other two. These medians follow whichever modes still carry the heat, so more scattering can raise them.", "Branches are counted from the lowest at each wavevector.", "The phonons' mesh has 1,694 wavevectors, and a listed mode's share of the heat is that of all its equivalent wavevectors together. The modes nearest Γ also stand for the longer waves that the mesh misses, so their shares, and those of the lowest frequencies, depend on the mesh. The four-phonon rates are sampled at random, so the lifetime and share of a mode that is scattered mostly that way can be far off.", "Tunnelling between branches is in the conductivity, and is left out of the shares of the heat and of the medians.", "An element's sites are numbered in the order in which the structure lists them.", "Wavevectors q are in the reciprocal axes of the conventional cell.", "The values leave out spin–orbit coupling.", "The remaining notes are on the crystal's structure and ground state.", "Without spin–orbit coupling, a narrow gap in r²SCAN+rVV10 of a compound of Sb, Te, Hg or Tl can be too wide as well as too narrow.", "With spin–orbit coupling a gap in r²SCAN+rVV10 is usually too narrow, so it needn't be nearer the real one than the gap without."], "values": {"conductivity_W_per_m_K": 1.5, "conductivity_by_axis_W_per_m_K": {"a": 1.5, "b": 1.5, "c": 1.5}, "isotopically_pure_conductivity_W_per_m_K": 1.5, "conductivity_in_100_nm_grains_W_per_m_K": 0.93, "conductivity_by_axis_within_one_100_nm_grain_W_per_m_K": {"a": 0.97, "b": 0.97, "c": 0.85}, "frequency_below_which_heat_is_carried_in_100_nm_grains_cm-1": {"50%": 26, "90%": 55}, "percent_of_heat_by_the_lowest_three_branches_in_100_nm_grains": 73, "lattice_thermal_diffusivity_mm2_per_s": 1.3, "isochoric_heat_capacity_MJ_per_m3_K": 1.15, "heat_carriers": {"median_free_path_nm": 54, "median_speed_km_per_s": 1.3, "median_lifetime_ps": 34, "percent_of_heat_capacity_that_carries_half_the_heat": 0.73}, "frequency_below_which_heat_is_carried_cm-1": {"50%": 21, "90%": 45}, "percent_of_heat_by_frequency_cm-1": {"0 to 10": 18, "10 to 20": 31, "20 to 30": 29, "30 to 40": 9, "40 to 50": 6, "50 to 60": 3, "over 60": 5}, "percent_of_heat_by_branch": {"1": 30, "2": 29, "3": 24, "4": 3, "5": 3, "6": 5, "7 to 21": 7}, "modes_that_carry_the_most_heat": [{"branch": 3, "at": "q = (1/11, 0, 1/7)", "equivalent_wavevectors": 8, "frequency_cm-1": 17, "speed_km_per_s": 2.7, "lifetime_ps": 58, "percent_of_heat": 3.6}, {"branch": 3, "at": "q = (1/11, 0, 0)", "equivalent_wavevectors": 4, "frequency_cm-1": 12, "speed_km_per_s": 2.5, "lifetime_ps": 100, "percent_of_heat": 3.4}, {"branch": 1, "at": "q = (1/11, 0, 1/7)", "equivalent_wavevectors": 8, "frequency_cm-1": 7, "speed_km_per_s": 1.2, "lifetime_ps": 250, "percent_of_heat": 3.4}, {"branch": 1, "at": "q = (1/11, 0, 0)", "equivalent_wavevectors": 4, "frequency_cm-1": 8, "speed_km_per_s": 1.7, "lifetime_ps": 200, "percent_of_heat": 3.0}, {"branch": 2, "at": "q = (1/11, 0, 0)", "equivalent_wavevectors": 4, "frequency_cm-1": 9, "speed_km_per_s": 1.7, "lifetime_ps": 190, "percent_of_heat": 2.9}, {"branch": 3, "at": "q = (0, 0, 1/7)", "equivalent_wavevectors": 2, "frequency_cm-1": 10, "speed_km_per_s": 2.5, "lifetime_ps": 220, "percent_of_heat": 2.8}, {"branch": 2, "at": "q = (1/11, 1/11, 1/7)", "equivalent_wavevectors": 8, "frequency_cm-1": 11, "speed_km_per_s": 1.6, "lifetime_ps": 110, "percent_of_heat": 2.2}, {"branch": 3, "at": "q = (1/11, 1/11, 1/7)", "equivalent_wavevectors": 8, "frequency_cm-1": 23, "speed_km_per_s": 2.7, "lifetime_ps": 34, "percent_of_heat": 1.9}], "heat_capacity_weighted_anharmonic_linewidth_percent_of_frequency": 1.6, "cubic_forces_at_classical_thermal_displacements_percent_of_harmonic": 21, "four_phonon_percent_of_heat_carrying_phonons_scattering": 17, "tunnelling_percent_of_conductivity": 3}, "structure": {"cell": {"a": 6.284, "c": 12.457}, "sites": [["Hg", "2a", 0, 0, 0], ["In", "2b", 0, 0, 0.5], ["In", "2c", 0, 0.5, 0.25], ["Te", "8g", 0.2221, 0.2732, 0.6383]], "relaxed_in": "r²SCAN+rVV10", "starting_structure": "a measured one from the Crystallography Open Database"}, "ground_state": {"method": "r²SCAN+rVV10", "program": "dft", "energy_above_hull_meV_per_atom": 0, "magnetic_order": "none"}, "notes_on_the_results": {"notes": ["The conductivity would be 24% higher without four-phonon scattering, and 1% lower in the relaxation-time approximation.", "Our own correction for the longest sound waves, which phono3py's mesh samples poorly, gives 12% of the conductivity.", "The grains' walls are taken to scatter every phonon. The conductivity in grains includes 0.04 W/(m K) of tunnelling, which was calculated again with the walls' scattering added to the modes' widths. The values by axis within one grain include tunnelling.", "By the fitted force constants, the lowest optical mode at Γ is 37 cm⁻¹, moving the atoms mostly perpendicular to c, with 45% of its kinetic energy on Hg, 40% on Te and 15% on In (15% on In2); and the lowest mode of the waves that double the cell, at q = (1/2, 1/2, 0), is 22 cm⁻¹, with 47% of its kinetic energy on Te, 30% on Hg and 24% on In (15% on In2). Under 40 cm⁻¹ the fit can be off by tens of cm⁻¹, and can hide a weak instability. A mode can be low because its atoms are heavy, so these shares needn't show which atom is held most loosely.", "A separate calculation of its harmonic spectrum, by frozen waves, found no imaginary mode at its own wavevectors."]}, "run_times": {"this_property": ["Drawing of randomly displaced supercells: 2 s on 4 vCPUs (Intel Xeon).", "r²SCAN+rVV10 single point, 208 runs: from 12 s (28 atoms, 2×2×2 k-mesh) to 2.5 min (35 atoms, 9 k-points) on 4 vCPUs, summing to 2.0 h.", "r²SCAN+rVV10 single point, 2 runs (2×2×2 k-mesh): 8 s (28 atoms) and 12 s (35 atoms) on 16 vCPUs (AMD EPYC).", "r²SCAN DFPT permittivity and Born charges with their ground state (7 atoms, 5×5×5 k-mesh, 9×9×9 k-mesh for the density and further k-points of its own for the field's response): 79 s on 16 vCPUs (AMD EPYC).", "phono3py and FourPhonon, phonon Boltzmann transport with three-phonon scattering and randomly sampled four-phonon processes, after a fit of force constants to given forces (7 atoms, 1,694 three-phonon q-points): 4.5 min on 16 vCPUs (Intel Xeon).", "Together these used 9.6 vCPU-hours."]}}